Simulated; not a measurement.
{"fragment": "Rh(MeCp)(chd)", "formula": "RhC12H15", "abbreviations": {"MeCp": "methylcyclopentadienyl, C6H7", "chd": "1,3-cyclohexadiene, C6H8"}, "face": "Rh(211)", "about": "Part of a network of reactions for the thermal atomic layer deposition of Rh on itself. The slab was cut from the crystal at rev-vdW-DF2's lattice (a = 3.811 Å), and is 8.4 Å thick, with its lowest 50% of atoms held. It has (111) terraces three atoms wide, between (100) steps. In rev-vdW-DF2's tests of this slab with Cl, CO and an adatom, a finer k-mesh than the energies' moved an energy of adsorption by up to 0.02 eV (1.3%), a wider cell (where the site was the same) by 0.006 eV (0.4%), and more held layers by 0.03 eV (1.7%), where the percentages are of those energies' mean size. The clean slab has no moment in rev-vdW-DF2, but r²SCAN+rVV10 has a magnetic state that is 2 meV an atom lower, which isn't used.", "method": "Plane-wave PAW DFT. rev-vdW-DF2 made the structures and vibrations, from starts that learned potentials proposed, and r²SCAN+rVV10, optB88-vdW and RPBE are single points on those structures. optB88-vdW is close kin to rev-vdW-DF2, so their agreement shows little, and RPBE has no dispersion, so it binds large fragments too weakly. A star marks what is adsorbed. Each fragment is alone in its cell on a clean face, where a film that grows is crowded and rough. Energies are electronic, with no zero-point energy unless they say so. The slab is Rh120, with its lowest 60 atoms held, in a cell of 1.78 nm² by 27.5 Å, with a dipole correction. Its k-mesh is 2×2 shifted for structures and 2×2 shifted for energies, which are extrapolated from a Gaussian smearing of 0.2 eV. Each energy had a search for lower electronic states. rev-vdW-DF2's also tested for a magnet, and the other methods have spin only where it found one. Free molecules and solids were relaxed in rev-vdW-DF2 too, in cells and meshes of their own, and each method has one cutoff for them and the slab. Atoms count as bonded within 1.22 times the sum of their covalent radii plus 0.1 Å, and hollows of different stacking aren't told apart. Wavenumbers are with the slab held still, so by the reduced mass the stretch of a bond to one of its atoms is too low, by up to about half where that atom is much the lighter.", "search": "The learned potential PET-MAD relaxed 112 starts, which were made by bringing the free molecule down onto the face, and as that could put its centre on the slab, 24 more that were docked. It then tried 96 changes to the lowest. Another learned potential relaxed 144 more starts. DFT relaxed 5 of the proposed structures. Its state came from none of those searches' starts, but from a second search or a saddle's descent.", "known_errors": ["Against 9 binding energies of H, O and small molecules on Ru, Rh and Ir, derived from measurements, the mean absolute error was 0.33 eV (29% of the mean size) in rev-vdW-DF2, 0.49 (43%) in r²SCAN+rVV10, 0.33 (29%) in optB88-vdW and 0.29 (25%) in RPBE. In rev-vdW-DF2, all of them were too strong. RPBE's error is mostly that of NH₃ and two alkanes, which it binds too weakly or not at all. In rev-vdW-DF2, 7 differences between them of over 0.2 eV (0.61 on average) were 25% off, and 100% had the right sign. So rev-vdW-DF2 missed our pass mark (0.2 eV and 25%, with differences under 50% off and 85% right in sign). Trends between faces are barely tested. No measured case had a halogen, a precursor or a large ligand, or was on Mo or a compound.", "In all 26 whole reactions that were checked against tabulated enthalpies (of metal halides, carbonyls and RuO₄), all four methods put the way from the gaseous precursor to the film too far uphill, by a mean 1.6 to 1.9 eV a molecule (47% to 57% of the mean size). Their spread doesn't show this error, and how it's shared among the steps is unknown.", "A random 75 early fragments were searched again, about three times as hard and from another seed. In rev-vdW-DF2 that found a state over 0.1 eV lower (3% of a mean formation energy) in 6 of them, by at most 0.8 eV. The larger ones among them had had about 50 to 65 starts on PET-MAD, where later ones have 112."], "first_starts_that_became_something_else_on_PET-MAD": {"Rh(cyclo[CCHCH2CH2CHCH])(MeCp)* + H*": 2}, "adsorption_energy_eV": {"reaction": "Rh(MeCp)(chd)(g) → Rh(MeCp)(chd)*", "rev-vdW-DF2": -3.31, "r²SCAN+rVV10": -3.96, "optB88-vdW": -3.23, "RPBE": 0.03, "range": "3.99 eV, 152% of their mean size (0.73 eV without RPBE)", "signs": "too near zero to tell"}, "formation_energy_eV": {"reaction": "Rh(solid) + 12 CH4(g) → Rh(MeCp)(chd)* + 16.5 H2(g)", "rev-vdW-DF2": 9.77, "r²SCAN+rVV10": 10.72, "optB88-vdW": 9.86, "RPBE": 14.62, "range": "4.85 eV, 43% of their mean size (0.95 eV without RPBE)", "signs": "agree"}, "desorption": {"about": "Whole, by detailed balance with an ideal gas, assuming that every collision sticks with no barrier, on 15 sites a nm². It may react sooner. The adsorbate's atoms vibrate harmonically on a rigid slab, with imaginary modes and those under 50 cm⁻¹ raised to that, which understates the entropy of what is loosely bound.", "°C": [200, 300, 400], "rev-vdW-DF2_zero_point_change_on_adsorbing_eV": -0.14, "free_energy_of_adsorption_at_10_Pa_eV": {"rev-vdW-DF2": [-1.91, -1.6, -1.29], "r²SCAN+rVV10": [-2.56, -2.25, -1.94], "optB88-vdW": [-1.83, -1.52, -1.22]}, "log10_rate_constant_per_s": {"rev-vdW-DF2": [-16.6, -10.4, -6.1], "r²SCAN+rVV10": [-23.6, -16.1, -10.9], "optB88-vdW": [-15.8, -9.7, -5.5], "range": [7.8, 6.4, 5.4]}, "unbound_at_this_structure_or_too_weakly_bound_for_a_rate_in": ["RPBE"]}, "in_rev-vdW-DF2": {"bonded": "Rh to 5 Rh; C to 1 Rh (×5)", "bonds_to_the_slab_Å": {"Rh1–Rh(s)": [2.6, 2.66, 2.73, 2.75, 2.75], "C6–Rh(s)": [2.25], "C9–Rh(s)": [2.13], "C11–Rh(s)": [2.22], "C13–Rh(s)": [2.16], "C19–Rh(s)": [2.11]}, "own_bonds_Å": {"C2–C6": 1.51, "Rh1–C7": 2.21, "C6–C7": 1.49, "C7–C9": 1.51, "C9–C11": 1.48, "C6–C13": 1.44, "C11–C13": 1.47, "Rh1–C15": 2.15, "Rh1–C17": 2.26, "C15–C17": 1.43, "C17–C19": 1.46, "C19–C21": 1.52, "C21–C24": 1.53, "Rh1–C27": 2.33, "C15–C27": 1.41, "C24–C27": 1.51}, "bader_charge_e": -0.2, "bader_charges_e": {"Rh1": 0.22, "C2": 0.02, "C6": -0.05, "C7": -0.08, "C9": -0.13, "C11": -0.1, "C13": -0.13, "C15": -0.08, "C17": -0.08, "C19": -0.08, "C21": 0.03, "C24": 0.03, "C27": -0.08}, "work_function_eV": {"clean": 5.14, "with_it": 4.24}, "d_band_centre_of_the_bonded_atoms_when_clean_eV": -1.77, "largest_move_of_a_slab_atom_Å": 0.25, "wavenumbers_cm-1": "63 78 99 122 135 138 146 159 171 188 197 202 247 256 264 314 334 351 372 449 513 515 524 556 571 614 725 733 755 774 782 804 817 821 874 876 882 897 904 910 944 954 972 978 989 1004 1035 1047 1099 1109 1115 1132 1177 1187 1203 1249 1254 1264 1283 1313 1336 1342 1343 1372 1394 1410 1417 1427 1452 2625 2762 2861 2870 2889 2917 2941 2950 2972 2992 3000 3001 3051 3055 3086", "poses_and_their_eV_above_it_on_the_structures_mesh": [["Rh to 5 Rh; C to 1 Rh (×5)", 0.0], ["Rh to 5 Rh; C to 1 Rh (×4)", 0.17], ["Rh to 5 Rh; C to 1 Rh (×4)", 0.28], ["Rh to 3 Rh; C to 1 Rh (×3)", 0.3], ["Rh to 4 Rh; C to 1 Rh (×5)", 0.47]], "structure_Å": "Rh1 0.00 0.00 0.91; C2 2.87 -1.26 2.58; H3 2.79 -0.17 2.42; H4 3.92 -1.55 2.45; H5 2.59 -1.47 3.63; C6 1.98 -2.04 1.65; C7 0.49 -1.97 1.79; H8 0.18 -1.73 2.81; C9 -0.05 -3.34 1.42; H10 -0.66 -3.79 2.23; C11 1.10 -4.14 0.95; H12 1.12 -5.21 1.16; C13 2.34 -3.37 1.22; H14 3.22 -3.87 1.63; C15 -0.06 0.65 2.96; H16 0.52 -0.01 3.61; C17 -1.42 0.37 2.63; H18 -1.88 -0.55 2.99; C19 -2.30 1.44 2.17; H20 -3.36 1.30 2.46; C21 -1.76 2.83 2.48; H22 -2.39 3.65 2.02; H23 -1.88 3.00 3.57; C24 -0.29 3.01 2.09; H25 -0.20 3.34 1.04; H26 0.16 3.84 2.68; C27 0.53 1.77 2.34; H28 1.61 1.91 2.43; Rh(s) -0.21 1.47 -1.38; Rh(s) 0.32 -1.17 -1.39; Rh(s) 2.19 0.58 -0.65; Rh(s) -2.42 1.04 0.11; Rh(s) -1.89 -1.64 0.01; Rh(s) 2.72 -2.07 -0.47; Rh(s) -1.39 -4.22 0.02; Rh(s) 0.88 -3.87 -1.25"}, "notes_on_the_results": {"doubts": ["It has a ring that lies on the slab, and holds its Rh by only one carbon, so it's well on the way to splitting."]}, "run_times": ["a search for a fragment's poses with the learned potential PET-MAD (148 atoms): 2,821 s on 16 vCPUs (AMD EPYC).", "relaxations with a learned potential, and not DFT (148 atoms): 40 s on one shared H100.", "rev-vdW-DF2 relaxation of a slab, 6 runs (120 to 148 atoms): 124 to 2,548 s each on 16 vCPUs (AMD EPYC, Intel Xeon).", "rev-vdW-DF2 single point on a slab, with a search for lower electronic states, 3 runs (120 to 148 atoms): 92 to 818 s each on 16 vCPUs (AMD EPYC, Intel Xeon).", "r²SCAN+rVV10 single point on a slab, with a search for lower electronic states, 2 runs (120 to 148 atoms): 231 to 773 s each on 16 vCPUs (AMD EPYC, Intel Xeon).", "optB88-vdW single point on a slab, with a search for lower electronic states, 2 runs (120 to 148 atoms): 134 to 150 s each on 16 vCPUs (AMD EPYC).", "RPBE single point on a slab, with a search for lower electronic states, 2 runs (120 to 148 atoms): 76 to 80 s each on 16 vCPUs (AMD EPYC).", "rev-vdW-DF2 force constants of an adsorbate by finite differences in the DFT code, 5 runs (148 atoms): 1,975 to 3,031 s each on 16 vCPUs (AMD EPYC, Intel Xeon)."]}